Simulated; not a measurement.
{"series": "Core levels after adsorption of compounds of Al on hydroxylated monoclinic HfO₂(-111), with 2.3 terminal OH and 2.3 bridging OH per nm²", "what_changes": "the ligands", "about": "These values are gathered from the members' own records, and the series may have further members that aren't given here. A pair of members is compared in the methods that have both. The methods disagree on it if two put it in opposite orders, each by more than any stated margin, and it's otherwise too close to tell if one is within that margin. Signs are counted likewise. A percentage is null where the mean size is within the margin. Agreement between methods doesn't show that they're right.", "quantities": [{"quantity": "Al 2p3/2 binding energy from the clean face's vacuum level, in eV", "methods_and_checks": ["Plane-wave PAW DFT in VASP 6.6.1, as the difference of total energies with and without a core hole, corrected on a surface for the hole's periodic images. Each functional takes the same structure, which r²SCAN+rVV10 in our DFT code relaxed, mostly from a learned potential's proposal. Each element's binding energies are tied to one measured line, so the functionals' agreement on their size shows little, and it's their changes between members that test them. The runs have a frozen core, and on our test molecules r²SCAN's 2p shifts of Al, Si, P and S were on average 6 to 7% larger than all-electron PySCF's, by up to 0.6 eV, and some metals' were off by as large a share or more. A small shift whose initial- and final-state parts nearly cancel can be off by a larger one. A member with unlike atoms of an element gives the sort that its note names. Unless the quantity names an element, that atom can be of another element from one member to the next, as the one that binds comes first. Outside metals each face has its own zero, its vacuum level, so a change of binding energy between faces includes that of their potentials, and spectra wouldn't show it as it stands. Members can differ in their site and coverage, and their own records have the known errors."], "members": [{"member": "AlCl3", "note": "2p3/2 of Al in AlCl3, bonded to 3 Cl, and to 2 O of the surface; its sort is unchecked against measurements", "r²SCAN": 79.61, "HSE06": 79.58, "PBEsol": 79.33}, {"member": "AlMeCl2", "note": "2p3/2 of Al in AlMeCl2, bonded to C and 2 Cl, and to 2 O of the surface; its sort is unchecked against measurements", "r²SCAN": 79.02, "HSE06": 79.0, "PBEsol": 78.81}, {"member": "AlHMe2", "note": "2p3/2 of Al in AlHMe2, bonded to H and 2 C, and to 2 O of the surface; its sort is unchecked against measurements", "r²SCAN": 78.15, "HSE06": 78.13, "PBEsol": 78.0}, {"member": "AlMe2Cl", "note": "2p3/2 of Al in AlMe2Cl, bonded to 2 C and Cl, and to O of the surface; its sort is unchecked against measurements", "r²SCAN": 78.14, "HSE06": 78.1, "PBEsol": 77.99}, {"member": "AlMe3", "note": "2p3/2 of Al in AlMe3, bonded to 3 C, and to 2 O of the surface; its sort is unchecked against measurements", "r²SCAN": 78.25, "HSE06": 78.22, "PBEsol": 78.09}, {"member": "AlMe2(OiPr)", "note": "2p3/2 of Al in AlMe2(OiPr), bonded to O and 2 C, and to 2 O of the surface; its sort is unchecked against measurements", "r²SCAN": 78.3, "HSE06": 78.25, "PBEsol": 78.13}, {"member": "AlEt3", "note": "2p3/2 of Al in AlEt3, bonded to 3 C, and to O of the surface; its sort is unchecked against measurements", "r²SCAN": 77.33, "HSE06": 77.27, "PBEsol": 77.24}, {"member": "Al(NMe2)3", "note": "2p3/2 of Al in Al(NMe2)3, bonded to 3 N, and to O of the surface; its sort is unchecked against measurements", "r²SCAN": 78.33, "HSE06": 78.29, "PBEsol": 78.14}], "agreement": {"margin": 0.1, "all methods": {"on_each_member's_sign": {"agree": 8, "disagree": 0}, "on_each_pair's_order": {"agree": 22, "disagree": 0, "too_close_to_tell": 6}}, "HSE06 against r²SCAN": {"on_each_member's_sign": {"agree": 8, "disagree": 0}, "on_each_pair's_order": {"agree": 23, "disagree": 0, "too_close_to_tell": 5}, "mean_difference": -0.0363, "mean_absolute_difference_as_percent_of_the_mean_size": 0.0, "mean_absolute_difference_in_changes_between_members_as_percent_of_their_mean_size": 2.2}, "PBEsol against r²SCAN": {"on_each_member's_sign": {"agree": 8, "disagree": 0}, "on_each_pair's_order": {"agree": 22, "disagree": 0, "too_close_to_tell": 6}, "mean_difference": -0.175, "mean_absolute_difference_as_percent_of_the_mean_size": 0.2, "mean_absolute_difference_in_changes_between_members_as_percent_of_their_mean_size": 8.4}}}, {"quantity": "shift of the named atom's line from the free molecule's, in eV", "methods_and_checks": ["Plane-wave PAW DFT in VASP 6.6.1, as the difference of total energies with and without a core hole, corrected on a surface for the hole's periodic images. Each functional takes the same structure, which r²SCAN+rVV10 in our DFT code relaxed, mostly from a learned potential's proposal. Each element's binding energies are tied to one measured line, so the functionals' agreement on their size shows little, and it's their changes between members that test them. The runs have a frozen core, and on our test molecules r²SCAN's 2p shifts of Al, Si, P and S were on average 6 to 7% larger than all-electron PySCF's, by up to 0.6 eV, and some metals' were off by as large a share or more. A small shift whose initial- and final-state parts nearly cancel can be off by a larger one. A member with unlike atoms of an element gives the sort that its note names. Unless the quantity names an element, that atom can be of another element from one member to the next, as the one that binds comes first. Outside metals each face has its own zero, its vacuum level, so a change of binding energy between faces includes that of their potentials, and spectra wouldn't show it as it stands. Members can differ in their site and coverage, and their own records have the known errors."], "members": [{"member": "AlCl3", "note": "2p3/2 of Al in AlCl3, bonded to 3 Cl, and to 2 O of the surface; counted from free AlCl3's Al bonded to 3 Cl; its sort is unchecked against measurements", "r²SCAN": -3.03, "HSE06": -3.06, "PBEsol": -3.08}, {"member": "AlMeCl2", "note": "2p3/2 of Al in AlMeCl2, bonded to C and 2 Cl, and to 2 O of the surface; counted from free AlMeCl2's Al bonded to C and 2 Cl; its sort is unchecked against measurements", "r²SCAN": -2.52, "HSE06": -2.53, "PBEsol": -2.58}, {"member": "AlHMe2", "note": "2p3/2 of Al in AlHMe2, bonded to H and 2 C, and to 2 O of the surface; counted from free AlHMe2's Al bonded to H and 2 C; its sort is unchecked against measurements", "r²SCAN": -1.65, "HSE06": -1.63, "PBEsol": -1.78}, {"member": "AlMe2Cl", "note": "2p3/2 of Al in AlMe2Cl, bonded to 2 C and Cl, and to O of the surface; counted from free AlMe2Cl's Al bonded to 2 C and Cl; its sort is unchecked against measurements", "r²SCAN": -2.31, "HSE06": -2.34, "PBEsol": -2.37}, {"member": "AlMe3", "note": "2p3/2 of Al in AlMe3, bonded to 3 C, and to 2 O of the surface; counted from free AlMe3's Al bonded to 3 C; its sort is unchecked against measurements", "r²SCAN": -1.09, "HSE06": -1.08, "PBEsol": -1.23}, {"member": "AlMe2(OiPr)", "note": "2p3/2 of Al in AlMe2(OiPr), bonded to O and 2 C, and to 2 O of the surface; counted from free AlMe2(OiPr)'s Al bonded to O and 2 C; its sort is unchecked against measurements", "r²SCAN": -1.14, "HSE06": -1.18, "PBEsol": -1.25}, {"member": "AlEt3", "note": "2p3/2 of Al in AlEt3, bonded to 3 C, and to O of the surface; counted from free AlEt3's Al bonded to 3 C; its sort is unchecked against measurements", "r²SCAN": -1.57, "HSE06": -1.6, "PBEsol": -1.64}, {"member": "Al(NMe2)3", "note": "2p3/2 of Al in Al(NMe2)3, bonded to 3 N, and to O of the surface; counted from free Al(NMe2)3's Al bonded to 3 N; its sort is unchecked against measurements", "r²SCAN": -0.34, "HSE06": -0.39, "PBEsol": -0.42}], "agreement": {"margin": 0.1, "all methods": {"on_each_member's_sign": {"agree": 8, "disagree": 0}, "on_each_pair's_order": {"agree": 26, "disagree": 0, "too_close_to_tell": 2}}, "HSE06 against r²SCAN": {"on_each_member's_sign": {"agree": 8, "disagree": 0}, "on_each_pair's_order": {"agree": 26, "disagree": 0, "too_close_to_tell": 2}, "mean_absolute_difference_as_percent_of_the_mean_size": 1.6, "mean_absolute_difference_in_changes_between_members_as_percent_of_their_mean_size": 2.7}, "PBEsol against r²SCAN": {"on_each_member's_sign": {"agree": 8, "disagree": 0}, "on_each_pair's_order": {"agree": 26, "disagree": 0, "too_close_to_tell": 2}, "mean_difference": -0.0875, "mean_absolute_difference_as_percent_of_the_mean_size": 5.1, "mean_absolute_difference_in_changes_between_members_as_percent_of_their_mean_size": 3.9}}}, {"quantity": "Cl 2p3/2 binding energy from the clean face's vacuum level, in eV", "methods_and_checks": ["Plane-wave PAW DFT in VASP 6.6.1, as the difference of total energies with and without a core hole, corrected on a surface for the hole's periodic images. Each functional takes the same structure, which r²SCAN+rVV10 in our DFT code relaxed, mostly from a learned potential's proposal. Each element's binding energies are tied to one measured line, so the functionals' agreement on their size shows little, and it's their changes between members that test them. The runs have a frozen core, and on our test molecules r²SCAN's 2p shifts of Al, Si, P and S were on average 6 to 7% larger than all-electron PySCF's, by up to 0.6 eV, and some metals' were off by as large a share or more. A small shift whose initial- and final-state parts nearly cancel can be off by a larger one. A member with unlike atoms of an element gives the sort that its note names. Unless the quantity names an element, that atom can be of another element from one member to the next, as the one that binds comes first. Outside metals each face has its own zero, its vacuum level, so a change of binding energy between faces includes that of their potentials, and spectra wouldn't show it as it stands. Members can differ in their site and coverage, and their own records have the known errors."], "members": [{"member": "AlCl3", "note": "2p3/2 of Cl in AlCl3, bonded to Al, and to Hf of the surface; its sort is unchecked against measurements", "r²SCAN": 203.82, "HSE06": 203.82, "PBEsol": 203.82}, {"member": "AlMeCl2", "note": "2p3/2 of Cl in AlMeCl2, bonded to Al, and to Hf of the surface; the mean of 1 at 203.75 and 1 at 204.18 in r²SCAN; its sort is unchecked against measurements", "r²SCAN": 203.96, "HSE06": 203.96, "PBEsol": 203.97}, {"member": "AlMe2Cl", "note": "2p3/2 of Cl in AlMe2Cl, bonded to Al, and to Hf of the surface; its sort is unchecked against measurements", "r²SCAN": 203.76, "HSE06": 203.74, "PBEsol": 203.73}], "agreement": {"margin": 0.1, "all methods": {"on_each_member's_sign": {"agree": 3, "disagree": 0}, "on_each_pair's_order": {"agree": 2, "disagree": 0, "too_close_to_tell": 1}}, "HSE06 against r²SCAN": {"on_each_member's_sign": {"agree": 3, "disagree": 0}, "on_each_pair's_order": {"agree": 2, "disagree": 0, "too_close_to_tell": 1}, "mean_difference": -0.00667, "mean_absolute_difference_as_percent_of_the_mean_size": 0.0, "mean_absolute_difference_in_changes_between_members_as_percent_of_their_mean_size": 10.0}, "PBEsol against r²SCAN": {"on_each_member's_sign": {"agree": 3, "disagree": 0}, "on_each_pair's_order": {"agree": 2, "disagree": 0, "too_close_to_tell": 1}, "mean_difference": -0.00667, "mean_absolute_difference_as_percent_of_the_mean_size": 0.0, "mean_absolute_difference_in_changes_between_members_as_percent_of_their_mean_size": 20.0}}}, {"quantity": "shift from the substrate's own line, of a surface atom that the species has changed, in eV", "methods_and_checks": ["Plane-wave PAW DFT in VASP 6.6.1, as the difference of total energies with and without a core hole, corrected on a surface for the hole's periodic images. Each functional takes the same structure, which r²SCAN+rVV10 in our DFT code relaxed, mostly from a learned potential's proposal. Each element's binding energies are tied to one measured line, so the functionals' agreement on their size shows little, and it's their changes between members that test them. The runs have a frozen core, and on our test molecules r²SCAN's 2p shifts of Al, Si, P and S were on average 6 to 7% larger than all-electron PySCF's, by up to 0.6 eV, and some metals' were off by as large a share or more. A small shift whose initial- and final-state parts nearly cancel can be off by a larger one. A member with unlike atoms of an element gives the sort that its note names. Unless the quantity names an element, that atom can be of another element from one member to the next, as the one that binds comes first. Outside metals each face has its own zero, its vacuum level, so a change of binding energy between faces includes that of their potentials, and spectra wouldn't show it as it stands. Members can differ in their site and coverage, and their own records have the known errors."], "members": [{"member": "AlCl3", "note": "4f7/2 of surface Hf bonded to 6 O, and to Cl of the species; its sort is unchecked against measurements", "r²SCAN": 0.22, "HSE06": 0.24, "PBEsol": 0.2}, {"member": "AlMeCl2", "note": "4f7/2 of surface Hf bonded to 6 O, and to Cl of the species; its sort is unchecked against measurements", "r²SCAN": 0.17, "HSE06": 0.18, "PBEsol": 0.15}, {"member": "AlHMe2", "note": "4f7/2 of surface Hf bonded to 6 O and H, and to C of the species; its sort is unchecked against measurements", "r²SCAN": 0.1, "HSE06": 0.11, "PBEsol": 0.08}, {"member": "AlMe2Cl", "note": "4f7/2 of surface Hf bonded to 6 O, and to Cl of the species; its sort is unchecked against measurements", "r²SCAN": 0.12, "HSE06": 0.14, "PBEsol": 0.1}, {"member": "AlMe3", "note": "4f7/2 of surface Hf bonded to 6 O and H, and to C of the species; its sort is unchecked against measurements", "HSE06": 0.03, "PBEsol": 0.01}, {"member": "AlMe2(OiPr)", "note": "4f7/2 of surface Hf bonded to 6 O, and to O of the species; its sort is unchecked against measurements", "r²SCAN": 0.14, "HSE06": 0.16, "PBEsol": 0.13}, {"member": "AlEt3", "note": "4f7/2 of surface Hf bonded to 6 O, and to C of the species; its sort is unchecked against measurements", "r²SCAN": 0.03, "HSE06": 0.05, "PBEsol": 0.0}, {"member": "Al(NMe2)3", "note": "4f7/2 of surface Hf bonded to 6 O, and to N of the species; its own record has a doubt; its sort is unchecked against measurements. Its energy was slow to settle, probably as electrons drifted into a level that the hole pulls down, so every functional's value may include some or all of that transfer.", "HSE06": 0.09, "PBEsol": 0.03}]}, {"quantity": "C 1s binding energy from the clean face's vacuum level, in eV", "methods_and_checks": ["Plane-wave PAW DFT in VASP 6.6.1, as the difference of total energies with and without a core hole, corrected on a surface for the hole's periodic images. Each functional takes the same structure, which r²SCAN+rVV10 in our DFT code relaxed, mostly from a learned potential's proposal. Each element's binding energies are tied to one measured line, so the functionals' agreement on their size shows little, and it's their changes between members that test them. The runs have a frozen core, and on our test molecules r²SCAN's 2p shifts of Al, Si, P and S were on average 6 to 7% larger than all-electron PySCF's, by up to 0.6 eV, and some metals' were off by as large a share or more. A small shift whose initial- and final-state parts nearly cancel can be off by a larger one. A member with unlike atoms of an element gives the sort that its note names. Unless the quantity names an element, that atom can be of another element from one member to the next, as the one that binds comes first. Outside metals each face has its own zero, its vacuum level, so a change of binding energy between faces includes that of their potentials, and spectra wouldn't show it as it stands. Members can differ in their site and coverage, and their own records have the known errors."], "members": [{"member": "AlMeCl2", "note": "1s of C in AlMeCl2, bonded to 3 H and Al; its sort is unchecked against measurements", "r²SCAN": 287.77, "HSE06": 287.83, "PBEsol": 287.91}, {"member": "AlHMe2", "note": "1s of C in AlHMe2, bonded to 3 H and Al, and to Hf of the surface; its sort is unchecked against measurements", "r²SCAN": 288.24, "HSE06": 288.29, "PBEsol": 288.32}, {"member": "AlMe2Cl", "note": "1s of C in AlMe2Cl, bonded to 3 H and Al; the mean of 1 at 288.11 and 1 at 288.33 in r²SCAN; its sort is unchecked against measurements", "r²SCAN": 288.22, "HSE06": 288.27, "PBEsol": 288.28}, {"member": "AlMe3", "note": "1s of C in AlMe3, bonded to 3 H and Al, and to Hf of the surface; its sort is unchecked against measurements", "r²SCAN": 288.13, "HSE06": 288.18, "PBEsol": 288.22}, {"member": "AlMe2(OiPr)", "note": "1s of C in AlMe2(OiPr), bonded to 3 H and Al, and to Hf of the surface; its sort is unchecked against measurements", "r²SCAN": 288.12, "HSE06": 288.16, "PBEsol": 288.2}, {"member": "AlEt3", "note": "1s of C in AlEt3, bonded to 2 H, C and Al, and to Hf of the surface; its sort is unchecked against measurements", "r²SCAN": 288.67, "HSE06": 288.72, "PBEsol": 288.76}, {"member": "Al(NMe2)3", "note": "1s of C in Al(NMe2)3, bonded to 3 H and N; its sort is unchecked against measurements", "r²SCAN": 289.7, "HSE06": 289.74, "PBEsol": 289.66}], "agreement": {"margin": 0.1, "all methods": {"on_each_member's_sign": {"agree": 7, "disagree": 0}, "on_each_pair's_order": {"agree": 16, "disagree": 0, "too_close_to_tell": 5}}, "HSE06 against r²SCAN": {"on_each_member's_sign": {"agree": 7, "disagree": 0}, "on_each_pair's_order": {"agree": 17, "disagree": 0, "too_close_to_tell": 4}, "mean_difference": 0.0486, "mean_absolute_difference_as_percent_of_the_mean_size": 0.0, "mean_absolute_difference_in_changes_between_members_as_percent_of_their_mean_size": 1.1}, "PBEsol against r²SCAN": {"on_each_member's_sign": {"agree": 7, "disagree": 0}, "on_each_pair's_order": {"agree": 16, "disagree": 0, "too_close_to_tell": 5}, "mean_difference": 0.0714, "mean_absolute_difference_as_percent_of_the_mean_size": 0.0, "mean_absolute_difference_in_changes_between_members_as_percent_of_their_mean_size": 8.7}}}]}